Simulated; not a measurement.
{"title": "Selective deposition: a molecule's loss from a full layer of SiMe₂(tBu)(NMe₂) [(tert-butyl)(dimethylamino)dimethylsilane] on methylated amorphous SiO₂ (a model of SiOCH), with 2.8 Si–CH₃ and 1.4 OH per nm², by heat", "notation": "A star marks what is bound to the surface. Where an atom or a bond is called the face's, it may be the layer's.", "scope": "Only a few sorts of loss were searched, and “the by-product” is whatever leaves the layer. The molecule's going back as it came isn't among them. A step that takes a proton of the face's was tried only for a molecule with one nearby. No other isomer of what leaves was searched.", "series": [{"series": "Selective deposition: a molecule's loss from a layer of SiMe₂(tBu)(NMe₂) [(tert-butyl)(dimethylamino)dimethylsilane] on each surface, by heat", "what_changes": "the surface"}, {"series": "Selective deposition: a molecule's loss from a layer of each inhibitor on methylated amorphous SiO₂ (a model of SiOCH), with 2.8 Si–CH₃ and 1.4 OH per nm², by heat", "what_changes": "the inhibitor"}], "method": {"slab": "The slab was cut from a glass that the learned potential PET-MAD-S 1.6 quenched from the melt, and that r²SCAN+rVV10 relaxed to zero stress. Its lower part is held, and the cut bonds there are capped with H or OH. That potential chose which silanols to condense, and CH₃ then took the place of four of the six OH that were left. One OH lies in the open, and the other is sheltered, on a Si that also bears a CH₃. r²SCAN+rVV10 relaxed that, and found none of a learned potential's annealed forms lower. It carries a layer of SiC₆H₁₅ from SiMe₂(tBu)(NMe₂), held by Si–O bonds, in place of some of the face's H (SiMe₂(tBu)(NMe₂) + H* → SiC₆H₁₅* + C₂H₇N), with 1 in the cell, or 0.7 per nm². Learned potentials proposed that packing, and it's full by our own criterion. For each sort of loss up to three molecules were tried, from the half that the potential finds better held (or the nearest pairs, for a disulfide), and the easiest is given. A weaker one may go sooner, and the last ones later. For this record DFT relaxed all but the 34 held atoms of the slab's 130 (Si₃₀C₁₀H₃₄O₅₆), in a periodic cell of 12.05 by 12.04 Å at 91° (1.45 nm²) that is 30 Å high.", "dft": "Plane-wave PAW DFT in our DFT code, with a cutoff of 540 eV (around which the plane waves fade out), the Γ point alone, Gaussian smearing of 0.01 eV and a dipole correction. Each gas is one molecule in a box, at the same cutoff. Structures were converged on r²SCAN+rVV10's own forces, to 0.03 eV/Å unless a doubt says otherwise, by our optimiser, in which a learned potential only chooses the next point. Each energy is then a single point with a search for lower electronic states, magnetic ones included. The values in HSE06-D3(BJ), optB88-vdW, rev-vdW-DF2 and ωB97M-V are such single points on r²SCAN+rVV10's structures, and not those methods' own minima or saddles. VASP 6.6.1 repeated r²SCAN+rVV10's single points, with its own PAW datasets and a cutoff of 600 eV.", "search_for_reactions": "The sorts of reaction were chosen by rule, from the molecule's groups and the face's sites. Each was searched with the potential PET-MAD (PET-MAD-S 1.6, learned from r²SCAN without spin), with D3(BJ) added, from many conformers at a few sites of each kind, by climbing from half-made bonds and by driving them. DFT followed the likeliest paths of the likeliest sorts, going by their tops and by how firmly their products are held. A product is its own path's, and a lower one may lie at another site. No barrier was searched for between the layer and a path's own start. A lower path, or another reaction altogether, may exist.", "warnings": "The optimiser's points go through the program's interface for dynamics, which can warn of a trajectory's energy whenever the search jumps to an unrelated structure. A real change of electronic state at a given structure shows against its single point, and is then listed as a doubt.", "states": "All of these are r²SCAN+rVV10's, unless a key names another method. An atom's number is its place in the cell, and a bonded neighbour is any atom within about 1.3 times the sum of the covalent radii, which at a saddle can be a mere contact. Energies count from the surface before the step, with any arriving gas far away. An imaginary wavenumber is from DFT's curvature along a direction that the optimiser's model gave, so its size is a lower limit. A slab's gap and edges are those of the whole thin slab at its k-points, surface states and underside included, so they aren't the material's own. Where a molecule has no bound empty level, its LUMO is a state of its box. The dipole is the whole cell's, and is positive where its positive end is on top. Positions are those of the molecule and the atoms that hold it, with the vacuum along +z."}, "known_errors": ["This method's transition states missed our check against measurements: r²SCAN+rVV10 put 18 of 19, mostly of small molecules on silicon and metals, lower against the gas than experiments do, and was off by 0.38 eV on average (76% of their mean size, or 3.7 decades in a rate at 250 °C), and rev-vdW-DF2 by 0.30 eV (59%). A second check judged r²SCAN+rVV10's mean errors by pass marks that we fixed beforehand. Its measurements are mostly of small molecules, and its desorptions mostly of weakly bound ones, near 200 K. The 55 free-energy barriers to desorption from metals were 22% off, mostly too high, which passes, but is no better than guessing one value for all (rev-vdW-DF2 was 30% off, mostly too low, and misses). Without Au and Ag r²SCAN+rVV10's error is 32%, which would miss. The 31 on bare oxides and graphite were 18% off, which passes (rev-vdW-DF2 was 29% off, and misses). The 20 prefactors of desorption were 1.5 decades off, mostly too high, which only just passes, but is no better than guessing one value for all. The 16 free-energy barriers to a first reaction on metals were 26% off, mostly too low, which misses (rev-vdW-DF2 was 26% off, mostly too low, and misses). The 14 free-energy barriers to a layer's decomposition on metals were 51% off, mostly too high, which misses, and is no better than guessing one value for all (rev-vdW-DF2 was 50% off, and misses). The worst was four times too high, in a perfect layer that left its fragments no free site, and 3 more layers gave no value. The 10 chances that a precursor reacts at a collision were 4.2 decades off, too high in 8, which misses, and is no better than guessing one value for all (rev-vdW-DF2 was 4.0 decades off, too high in 8, and misses). About half of those references are our estimates from the dose that saturates a face, whereas the calculation is for its best site. The 12 chances that H₂ or CH₄ reacts at a collision with a metal were 1.6 decades off, too high in 12, which passes (rev-vdW-DF2 was 1.0 decades off, too high in 10, and passes). The 43 full layers' densities were 27% off, which misses. On metals the outcome was right for 42 of 43 molecules that react on heating, and 18 of 27 that leave whole, which misses. Another 5 of its slowest cases hadn't ended. No rate was checked for a precursor of Mo, Ru or Hf, on a native oxide, or for any precursor on a layer.", "Outside the rates, energies are electronic ones, extrapolated to no smearing, with no zero-point, thermal or entropy terms and no spin–orbit coupling. They hold for this slab and coverage, and the slab's size wasn't varied for this case.", "The layer is one small, perfect patch, and its neighbours' rearranging adds noise to every energy. A molecule beside a gap, a step or an earlier loss may go much sooner. One that has made further bonds to the face or to its neighbours, which this layer leaves out, may go much later.", "These are calculated steps on ideal slabs, and no forecast of whether or where a film grows, even where the methods agree. A rule that we built on such steps called 22 of 50 published cases of selective deposition rightly (44%), where always saying “no selectivity” gets 25.", "The SiOCH slab may not be in its lowest form. "], "doubts": ["This is one patch of 1.5 nm² of one glass, whose sites differ from each other and from other patches'. It has strained small rings, and hollows about 5 Å deep. Its methyls are all on top, where a real low-k film also has them inside, and often pores."], "reactions": [{"sort": "leaving with a proton of the face's", "equation": "C₆H₁₅OSi* + H* → C₆H₁₆OSi", "reacting_bonds": {"where_the_path's_search_began": "with the proton of an OH bonded to one Si, for the first molecule that was tried", "bonds_to_form": ["H108–O106", "O107–Si71"], "bonds_to_break": ["O107–H108", "O106–Si71"]}, "outcome": "One saddle was found on the path. After that the atoms had to be dragged into the product's bonding, and fell out of it when they were let go, so the path's end is no minimum. The path's end lies 3.12 eV above the saddle.", "doubts": ["Some of these results are doubtful; see the notes after them."], "notes": ["Where two minima follow each other on the path, the saddle between them wasn't located. They can differ in conformation or in bonding."], "states": [{"state": "the path's start", "is": "a minimum", "energy_eV": 0.17, "lengths_Å": {"H108–O106": 3.46, "O107–Si71": 3.67, "O107–H108": 0.96, "O106–Si71": 1.6}}, {"state": "the saddle", "is": "a saddle", "energy_eV": 2.65, "lengths_Å": {"H108–O106": 1.02, "O107–Si71": 3.17, "O107–H108": 1.95, "O106–Si71": 1.74}, "angles_deg": {"O107–H108–O106": 152, "Si71–O106–H108": 101, "H108–O107–Si71": 43, "O106–Si71–O107": 64}, "imaginary_wavenumber_per_cm": 47, "bonded_neighbours_Å": {"Si71": "O65 1.58, O78 1.58, O66 1.62, O106 1.74", "O106": "H108 1.02, Si71 1.74, Si109 1.77", "O107": "Si72 1.59", "H108": "O106 1.02"}, "bader_charges_e": {"Si71": 3.35, "O106": -1.56, "O107": -1.6, "H108": 0.68}, "gap_eV": {"r²SCAN+rVV10": 4.71, "HSE06-D3(BJ)": 5.54}, "dipole_e_Å": 0.58}, {"state": "intermediate 1", "is": "a minimum", "energy_eV": 2.38, "lengths_Å": {"H108–O106": 0.97, "O107–Si71": 3.33, "O107–H108": 2.9, "O106–Si71": 1.77}, "other_bonds_since_the_reactants": "Si74–O107 formed"}, {"state": "the path's end", "is": "no minimum, but the point to which the atoms were dragged", "energy_eV": 5.78, "lengths_Å": {"H108–O106": 0.96, "O107–Si71": 2.22, "O107–H108": 3.14, "O106–Si71": 3.06}, "bonded_neighbours_Å": {"Si71": "O78 1.57, O65 1.59, O66 1.67, O107 2.22", "O106": "H108 0.96, Si109 1.67", "O107": "Si72 1.71, Si74 1.93, Si71 2.22", "H108": "O106 0.96"}, "bader_charges_e": {"Si71": 3.24, "O106": -1.43, "O107": -1.63, "H108": 0.59}, "gap_eV": {"r²SCAN+rVV10": 4.59, "HSE06-D3(BJ)": 5.46}, "dipole_e_Å": 0.05, "other_bonds_since_the_reactants": "Si74–O107 formed"}, {"state": "the leaving gas", "is": "a molecule of SiC₆H₁₆O", "lengths_Å": {"H108–O106": 0.96}, "bonded_neighbours_Å": {"O106": "H108 0.96, Si109 1.66", "H108": "O106 0.96"}, "bader_charges_e": {"O106": -1.42, "H108": 0.58}, "homo_lumo_gap_eV": {"r²SCAN+rVV10": 5.91, "HSE06-D3(BJ)": 6.26}}], "notes_on_the_results": {"doubts": ["The surface after the step isn't the equation's product, since O107–Si71 parted again as it relaxed."]}}], "rates": {"about": "Rates are by transition-state theory, from each named method's energies on r²SCAN+rVV10's structures, with a value for each temperature. The spread is the range of the methods' logarithms. rev-vdW-DF2 and optB88-vdW are close kin, so their agreement shows little. Gases are ideal, with their translation, rigid rotation, symmetry number and spin. Every site is taken to cover 0.2 nm², to match the calculated one, to ignore its neighbours and to trap each molecule that strikes it while it's empty. Desorption follows from that by detailed balance. “At once” marks a constant over kT/h, about 10¹³ s⁻¹, where this theory fails and no spread is given. A reaction's rate is how fast an unreacted site is converted for good, if that were its only reaction. A layer's group that leaves as a molecule counts as lost only once it's in the gas. Tunnelling, other conformers and a weakly bound molecule's free gliding are left out, so the spread isn't the whole error. These are single steps on an ideal face, and not rates of growth.", "celsius": [150, 250, 350, 450], "reactions": [{"equation": "C₆H₁₅OSi* + H* → C₆H₁₆OSi", "note": "No path was found, so it has no rate."}]}, "run_times": ["r²SCAN+rVV10 relaxation in our DFT code, with the learned potential PET-MAD choosing the steps, 2 runs (106 to 130 atoms): 111 to 255 s each on 16 vCPUs (Intel Xeon).", "r²SCAN+rVV10 single point in our DFT code, with a search for lower electronic states, 6 runs (106 to 130 atoms): 63 to 183 s each on 16 vCPUs (Intel Xeon).", "search for the step's paths with the learned potential PET-MAD and D3(BJ) (130 atoms): 4,743 s on 32 vCPUs (Intel Xeon).", "r²SCAN+rVV10 search for saddles and their ends in our DFT code, with the learned potential PET-MAD choosing the steps (130 atoms): 2,074 s on 16 vCPUs (AMD EPYC).", "r²SCAN+rVV10 relaxation of a molecule in our DFT code, with the learned potential PET-MAD choosing the steps (24 atoms): 156 s on 8 vCPUs (Intel Xeon).", "r²SCAN+rVV10 single point of a molecule in our DFT code, with a search for lower electronic states (24 atoms): 122 s on 8 vCPUs (Intel Xeon).", "rev-vdW-DF2 single point in our DFT code, with a search for lower electronic states, 2 runs (130 atoms): 88 to 124 s each on 16 vCPUs (Intel Xeon).", "optB88-vdW single point in our DFT code, with a search for lower electronic states, 2 runs (130 atoms): 33 to 141 s each on 16 vCPUs (AMD EPYC, Intel Xeon).", "HSE06-D3(BJ) single point in our DFT code, with a search for lower electronic states, 2 runs (130 atoms): 305 to 656 s each on 16 vCPUs (AMD EPYC, Intel Xeon).", "ωB97M-V single point in our DFT code, with a search for lower electronic states, 2 runs (130 atoms): 450 to 570 s each on 16 vCPUs (AMD EPYC, Intel Xeon).", "search for the lowest product with the learned potential PET-MAD and D3(BJ) (130 atoms): 211 s on 32 vCPUs (Intel Xeon).", "rev-vdW-DF2 single point of a molecule in our DFT code, with a search for lower electronic states (24 atoms): 84 s on 8 vCPUs (Intel Xeon).", "optB88-vdW single point of a molecule in our DFT code, with a search for lower electronic states (24 atoms): 79 s on 8 vCPUs (Intel Xeon).", "HSE06-D3(BJ) single point of a molecule in our DFT code, with a search for lower electronic states (24 atoms): 57 s on 16 vCPUs (Intel Xeon).", "ωB97M-V single point of a molecule in our DFT code, with a search for lower electronic states (24 atoms): 250 s on 16 vCPUs (Intel Xeon).", "rev-vdW-DF2 single points on 2 structures in our DFT code, with a search for lower electronic states (130 atoms): 251 s on 16 vCPUs (Intel Xeon).", "optB88-vdW single points on 2 structures in our DFT code, with a search for lower electronic states (130 atoms): 99 s on 16 vCPUs (AMD EPYC).", "HSE06-D3(BJ) single points on 2 structures in our DFT code, with a search for lower electronic states (130 atoms): 739 s on 16 vCPUs (Intel Xeon).", "ωB97M-V single points on 2 structures in our DFT code, with a search for lower electronic states (130 atoms): 2,883 s on 16 vCPUs (Intel Xeon)."]}